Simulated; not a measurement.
{"formula": "LaCuO2", "space_group": "R-3m", "property": "lattice thermal conductivity", "of": {"temperature_K": 300}, "method": {"name": "the phonons' Boltzmann equation with three-phonon, four-phonon and isotope scattering, and wave-like tunnelling between branches, on forces from r²SCAN", "program": "The DFT code, phono3py 4.13 and FourPhonon 1.3, with our own scripts for the force constants", "known_error": "In our test of r²SCAN near 300 K on 44 crystals that are bonded in three dimensions, it lay typically 13% above single crystals' measured values and 50% above polycrystals', and one in ten was off by a factor of 2."}, "notes": ["The crystal is taken as perfectly ordered, and any mixing of its elements on one kind of site, as in a solid solution, would usually lower the conductivity, and greatly if their masses differ widely.", "The conductivity is a mean over directions, for the perfect lattice as it is at 0 K, whether or not that survives to this temperature.", "The force constants were fitted to the forces in 108 randomly displaced supercells, with Born charges found by perturbation theory with r²SCAN.", "The strongest bonds set the cubic forces' share, which says little of a loosely held atom.", "The carriers' medians are weighted by the heat that each mode carries, and that of the free path needn't be the product of the other two. These medians follow whichever modes still carry the heat, so more scattering can raise them.", "Branches are counted from the lowest at each wavevector.", "The phonons' mesh has 4,335 wavevectors, and a listed mode's share of the heat is that of all its equivalent wavevectors together. The modes nearest Γ also stand for the longer waves that the mesh misses, so their shares, and those of the lowest frequencies, depend on the mesh. The four-phonon rates are sampled at random, so the lifetime and share of a mode that is scattered mostly that way can be far off.", "Tunnelling between branches is in the conductivity, and is left out of the shares of the heat and of the medians. Tunnelling isn't calculated again for any figure in grains, with one isotope or without four-phonon scattering.", "The grains' walls are taken to scatter every phonon.", "Wavevectors q are in the reciprocal axes of the conventional cell.", "The remaining notes are on the crystal's structure and ground state.", "r²SCAN binds monovalent Cu in oxides too weakly against divalent Cu and the metal, by about 0.1 eV for each Cu atom in our test against measurement. So it makes Cu₂O unstable against CuO and Cu, though the real one is stable.", "r²SCAN puts Cu's and Ag's filled d levels too high, so such a compound's gap is typically 0.8 to 1.5 eV too narrow, and can close."], "structure": {"cell": {"a": 3.853, "c": 16.889}, "sites": [["La", "3a", 0, 0, 0], ["Cu", "3b", 0, 0, 0.5], ["O", "6c", 0, 0, 0.3937]], "relaxed_in": "r²SCAN", "starting_structure": "a measured one from the Crystallography Open Database"}, "values": {"conductivity_W_per_m_K": 15, "conductivity_by_axis_W_per_m_K": {"a": 12, "b": 12, "c": 19}, "isotopically_pure_conductivity_W_per_m_K": 15, "conductivity_in_100_nm_grains_W_per_m_K": 6.3, "lattice_thermal_diffusivity_mm2_per_s": 7.6, "isochoric_heat_capacity_MJ_per_m3_K": 1.93, "heat_carriers": {"median_free_path_nm": 190, "median_speed_km_per_s": 3.0, "median_lifetime_ps": 61, "percent_of_heat_capacity_that_carries_half_the_heat": 0.57}, "frequency_below_which_heat_is_carried_cm-1": {"50%": 37, "90%": 95}, "percent_of_heat_by_frequency_cm-1": {"0 to 20": 10, "20 to 40": 45, "40 to 60": 22, "60 to 80": 10, "80 to 100": 3, "100 to 120": 2, "120 to 140": 3, "over 140": 5}, "percent_of_heat_by_branch": {"1": 36, "2": 36, "3": 19, "4": 2, "5": 4, "6": 1, "7 to 12": 2}, "modes_that_carry_the_most_heat": [{"branch": 3, "at": "q = (0, 0, 1/5)", "equivalent_wavevectors": 2, "frequency_cm-1": 24, "speed_km_per_s": 6.1, "lifetime_ps": 560, "percent_of_heat": 5.1}, {"branch": 2, "at": "q = (0, 1/17, 1/5)", "equivalent_wavevectors": 6, "frequency_cm-1": 20, "speed_km_per_s": 3.6, "lifetime_ps": 370, "percent_of_heat": 4.3}, {"branch": 3, "at": "q = (1/17, 0, 0)", "equivalent_wavevectors": 6, "frequency_cm-1": 32, "speed_km_per_s": 5.3, "lifetime_ps": 130, "percent_of_heat": 4.1}, {"branch": 2, "at": "q = (1/17, 0, 1/5)", "equivalent_wavevectors": 6, "frequency_cm-1": 21, "speed_km_per_s": 3.4, "lifetime_ps": 370, "percent_of_heat": 3.9}, {"branch": 1, "at": "q = (1/17, 1/17, 1/5)", "equivalent_wavevectors": 12, "frequency_cm-1": 24, "speed_km_per_s": 3.8, "lifetime_ps": 140, "percent_of_heat": 3.0}, {"branch": 2, "at": "q = (1/17, 0, 0)", "equivalent_wavevectors": 6, "frequency_cm-1": 17, "speed_km_per_s": 2.9, "lifetime_ps": 300, "percent_of_heat": 2.9}, {"branch": 3, "at": "q = (1/17, 0, 1/5)", "equivalent_wavevectors": 6, "frequency_cm-1": 35, "speed_km_per_s": 4.8, "lifetime_ps": 110, "percent_of_heat": 2.3}, {"branch": 3, "at": "q = (0, 1/17, 1/5)", "equivalent_wavevectors": 6, "frequency_cm-1": 37, "speed_km_per_s": 5.1, "lifetime_ps": 98, "percent_of_heat": 2.3}], "heat_capacity_weighted_anharmonic_linewidth_percent_of_frequency": 2.6, "cubic_forces_at_classical_thermal_displacements_percent_of_harmonic": 20, "four_phonon_percent_of_heat_carrying_phonons_scattering": 20, "tunnelling_percent_of_conductivity": 1}, "ground_state": {"method": "r²SCAN", "program": "dft", "energy_above_hull_meV_per_atom": 19, "magnetic_order": "none"}, "notes_on_the_results": {"notes": ["The conductivity would be 30% higher without four-phonon scattering, and 2% lower in the relaxation-time approximation.", "Our own correction for the longest sound waves, which phono3py's mesh samples poorly, gives 12% of the conductivity.", "A separate calculation of its harmonic spectrum, by frozen waves, found no imaginary mode at its own wavevectors."]}, "run_times": {"this_property": ["Drawing of randomly displaced supercells: 1 s on 4 vCPUs (Intel Xeon).", "r²SCAN single point, 108 runs: from 7 s (16 atoms, 2×2×2 k-mesh) to 23 s (32 atoms, 2×2×2 k-mesh) on 4 vCPUs, summing to 24 min.", "r²SCAN single point, 4 runs (32 atoms, 18 k-points): 13 to 18 s each on 16 vCPUs (AMD EPYC), summing to 61 s.", "r²SCAN DFPT permittivity and Born charges with their ground state (4 atoms, 196 k-points, 196-point k-mesh for the density and further k-points of its own for the field's response): 17 s on 4 vCPUs (AMD EPYC).", "phono3py and FourPhonon, phonon Boltzmann transport with three-phonon scattering and randomly sampled four-phonon processes, after a fit of force constants to given forces (4 atoms, 4,335 three-phonon q-points): 2.7 min on 16 vCPUs (AMD EPYC).", "Together these used 2.6 vCPU-hours."]}}